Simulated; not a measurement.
{"material": "amorphous Si₀.₉P₀.₁O₂.₀₅ on GaN", "family": "amorphous insulators on GaN and silicon carbide", "design": {"channel": "GaN", "host": "Si", "guest": "P", "share": 0.1, "nitrogen": 0}, "what": "one periodic stack of amorphous Si₀.₉P₀.₁O₂.₀₅ and GaN(0001), with two interfaces", "formula": "Ga120H18N120O91P4Si36", "method": "Quenched from the melt with the learned potential PET-MAD, and partly relaxed in r²SCAN with the channel's inner planes held. The barriers use this stack's line-up, HSE06 edges for the channel, and dielectric-dependent PBE0 edges for the vibrating glass. The channel is two mirrored halves, whose backs are capped with hydrogen and face each other across a gap.", "check_against_measurements": {"summary": "Barriers for holes were compared with 18 photoemission values from three groups, mostly of simple oxides on GaN. A change of insulator within one group's values was 0.63 eV off, against 1.03 eV for predicting no change, but among the metal oxides alone it was hardly better than predicting no change. Barriers for electrons failed the same check (1.6 eV off, no better than no change), and oxynitrides, the interface's own dipole and the other properties are unchecked.", "properties": {"barrier for holes": {"bar": "missed, with an error in a change of 0.63 eV, where 0.5 was allowed and predicting no change gives 1.03", "least_change_taken_as_resolved": "0.65 eV"}}, "failed": {"barrier for electrons": "an error in a change of 1.63 eV, against a bar of 0.50 and 1.60 for predicting no change"}}, "known_limit": "Against 12 measured cases on GaN and SiC, ten of this method's conduction edges were within about 0.8 eV, as often high as low. MgO's was about 3 eV too low, and that of an oxide of Al and Ti 1.5 eV too high. So a change in the barrier for electrons between insulators was no better than predicting none.", "caveats": ["By our own rule, a cell is partly crystallised if its cations' strongest Bragg peak is over half a perfect crystal's. Glassy ones have 0.15 to 0.4 of it, and some lie between.", "The hybrid's gaps of these glasses can miss those of real films by about 2 eV either way. Silica's is 9.9 eV against a measured 8.9 (Afanas'ev and Stesmans, 2000), and MgO's barriers on GaN are 2.3 eV for holes and 0.1 for electrons, against a measured 1.2 and 2.8 (Supardan and colleagues, 2019)."], "against_photoemission": "This very pair wasn't compared. In the check's SiO₂ on GaN, the barrier for holes is within 0.1 eV of the median of 2 series of measurements (whose values span 1.2 eV). This design may miss by another amount.", "quench_ps": 13.8, "partly_crystallised": false, "strongest_bragg_peak_of_the_cations": 0.214, "barriers_ev": {"electrons": 4.165, "holes": 2.404}, "r2scan_gap_at_one_k_point_ev": 2.415, "largest_force_left_ev_angstrom": 0.109, "structure_from_learned_potential": {"lattice_angstrom": [[9.567, 5.524, 0.0], [-9.567, 5.524, 0.0], [0.0, 0.0, 47.681]], "sites_fractional": [["Ga", 0.9958, 0.4999, 0.5856], ["Ga", 0.1743, 0.836, 0.5891], ["Ga", 0.9995, 0.9913, 0.5926], ["Ga", 0.1661, 0.3307, 0.5847], ["Ga", 0.3325, 0.6638, 0.5848], ["Ga", 0.3233, 0.1552, 0.5878], ["Ga", 0.5018, 0.4946, 0.5924], ["Ga", 0.6662, 0.8345, 0.5919], ["Ga", 0.4985, 0.001, 0.5865], ["Ga", 0.6631, 0.3305, 0.5878], ["Ga", 0.8354, 0.6676, 0.5834], ["Ga", 0.8277, 0.1699, 0.5912], ["N", 0.1681, 0.6654, 0.5736], ["N", 0.3315, 0.9964, 0.5728], ["N", 0.1572, 0.1598, 0.5744], ["N", 0.3397, 0.5004, 0.575], ["N", 0.4996, 0.8314, 0.5753], ["N", 0.4921, 0.3272, 0.5763], ["N", 0.6654, 0.6657, 0.5771], ["N", 0.8333, 0.0018, 0.5782], ["N", 0.6661, 0.1669, 0.5738], ["N", 0.829, 0.4992, 0.5731], ["N", 0.0051, 0.8317, 0.5752], ["N", 0.9978, 0.3322, 0.5753], ["Ga", 0.167, 0.6674, 0.5332], ["Ga", 0.3331, 0.9995, 0.5332], ["Ga", 0.1648, 0.1642, 0.5339], ["Ga", 0.3353, 0.5002, 0.5337], ["Ga", 0.501, 0.834, 0.534], ["Ga", 0.4986, 0.3324, 0.5348], ["Ga", 0.6648, 0.6666, 0.5346], ["Ga", 0.8339, 0.0009, 0.536], ["Ga", 0.6672, 0.1669, 0.5337], ["Ga", 0.8324, 0.4992, 0.5327], ["Ga", 0.0024, 0.8351, 0.5339], ["Ga", 0.9985, 0.332, 0.5339], ["N", 0.0, 0.5, 0.5205], ["N", 0.1667, 0.8333, 0.5205], ["N", 0.0, 0.0, 0.5205], ["N", 0.1667, 0.3333, 0.5205], ["N", 0.3333, 0.6667, 0.5205], ["N", 0.3333, 0.1667, 0.5205], ["N", 0.5, 0.5, 0.5205], ["N", 0.6667, 0.8333, 0.5205], ["N", 0.5, 0.0, 0.5205], ["N", 0.6667, 0.3333, 0.5205], ["N", 0.8333, 0.6667, 0.5205], ["N", 0.8333, 0.1667, 0.5205], ["Ga", 0.0, 0.5, 0.4795], ["Ga", 0.1667, 0.8333, 0.4795], ["Ga", 0.0, 0.0, 0.4795], ["Ga", 0.1667, 0.3333, 0.4795], ["Ga", 0.3333, 0.6667, 0.4795], ["Ga", 0.3333, 0.1667, 0.4795], ["Ga", 0.5, 0.5, 0.4795], ["Ga", 0.6667, 0.8333, 0.4795], ["Ga", 0.5, 0.0, 0.4795], ["Ga", 0.6667, 0.3333, 0.4795], ["Ga", 0.8333, 0.6667, 0.4795], ["Ga", 0.8333, 0.1667, 0.4795], ["N", 0.1667, 0.6667, 0.4661], ["N", 0.3333, 1.0, 0.4661], ["N", 0.1667, 0.1667, 0.4661], ["N", 0.3333, 0.5, 0.4661], ["N", 0.5, 0.8333, 0.4661], ["N", 0.5, 0.3333, 0.4661], ["N", 0.6667, 0.6667, 0.4661], ["N", 0.8333, 1.0, 0.4661], ["N", 0.6667, 0.1667, 0.4661], ["N", 0.8333, 0.5, 0.4661], ["N", 0.0, 0.8333, 0.4661], ["N", 1.0, 0.3333, 0.4661], ["Ga", 0.1667, 0.6667, 0.425], ["Ga", 0.3333, 1.0, 0.425], ["Ga", 0.1667, 0.1667, 0.425], ["Ga", 0.3333, 0.5, 0.425], ["Ga", 0.5, 0.8333, 0.425], ["Ga", 0.5, 0.3333, 0.425], ["Ga", 0.6667, 0.6667, 0.425], ["Ga", 0.8333, 1.0, 0.425], ["Ga", 0.6667, 0.1667, 0.425], ["Ga", 0.8333, 0.5, 0.425], ["Ga", 0.0, 0.8333, 0.425], ["Ga", 1.0, 0.3333, 0.425], ["N", 0.0, 0.5, 0.4116], ["N", 0.1667, 0.8333, 0.4116], ["N", 0.0, 0.0, 0.4116], ["N", 0.1667, 0.3333, 0.4116], ["N", 0.3333, 0.6667, 0.4116], ["N", 0.3333, 0.1667, 0.4116], ["N", 0.5, 0.5, 0.4116], ["N", 0.6667, 0.8333, 0.4116], ["N", 0.5, 0.0, 0.4116], ["N", 0.6667, 0.3333, 0.4116], ["N", 0.8333, 0.6667, 0.4116], ["N", 0.8333, 0.1667, 0.4116], ["Ga", 0.0, 0.5, 0.3706], ["Ga", 0.1667, 0.8333, 0.3706], ["Ga", 0.0, 0.0, 0.3706], ["Ga", 0.1667, 0.3333, 0.3706], ["Ga", 0.3333, 0.6667, 0.3706], ["Ga", 0.3333, 0.1667, 0.3706], ["Ga", 0.5, 0.5, 0.3706], ["Ga", 0.6667, 0.8333, 0.3706], ["Ga", 0.5, 0.0, 0.3706], ["Ga", 0.6667, 0.3333, 0.3706], ["Ga", 0.8333, 0.6667, 0.3706], ["Ga", 0.8333, 0.1667, 0.3706], ["N", 0.1667, 0.6667, 0.3571], ["N", 0.3333, 1.0, 0.3571], ["N", 0.1667, 0.1667, 0.3571], ["N", 0.3333, 0.5, 0.3571], ["N", 0.5, 0.8333, 0.3571], ["N", 0.5, 0.3333, 0.3571], ["N", 0.6667, 0.6667, 0.3571], ["N", 0.8333, 1.0, 0.3571], ["N", 0.6667, 0.1667, 0.3571], ["N", 0.8333, 0.5, 0.3571], ["N", 0.0, 0.8333, 0.3571], ["N", 1.0, 0.3333, 0.3571], ["H", 0.3333, 1.0, 0.3357], ["H", 0.1667, 0.1667, 0.3357], ["H", 0.3333, 0.5, 0.3357], ["H", 0.5, 0.8333, 0.3357], ["H", 0.6667, 0.6667, 0.3357], ["H", 0.6667, 0.1667, 0.3357], ["H", 0.8333, 0.5, 0.3357], ["H", 0.0, 0.8333, 0.3357], ["H", 1.0, 0.3333, 0.3357], ["Ga", 0.0062, 0.5068, 0.0004], ["Ga", 0.178, 0.8364, 0.0026], ["Ga", 0.0063, 0.0025, 0.0006], ["Ga", 0.1622, 0.3383, 0.9973], ["Ga", 0.3343, 0.6713, 0.0001], ["Ga", 0.3426, 0.1693, 0.9968], ["Ga", 0.5021, 0.5031, 1.0], ["Ga", 0.6678, 0.8376, 0.0001], ["Ga", 0.502, 0.0024, 0.9992], ["Ga", 0.6693, 0.3343, 0.0062], ["Ga", 0.8361, 0.6761, 0.0008], ["Ga", 0.8375, 0.1668, 0.9991], ["N", 0.1709, 0.666, 0.0158], ["N", 0.3403, 0.0087, 0.0141], ["N", 0.1748, 0.1741, 0.0107], ["N", 0.3341, 0.4994, 0.0122], ["N", 0.5011, 0.838, 0.0139], ["N", 0.5034, 0.3389, 0.0131], ["N", 0.6654, 0.6677, 0.0137], ["N", 0.8371, 0.9993, 0.0134], ["N", 0.6728, 0.1697, 0.014], ["N", 0.8341, 0.5058, 0.0127], ["N", 0.0074, 0.8352, 0.0141], ["N", 0.9981, 0.3367, 0.0138], ["Ga", 0.1677, 0.6663, 0.0554], ["Ga", 0.335, 0.0019, 0.0544], ["Ga", 0.1687, 0.1687, 0.053], ["Ga", 0.3325, 0.4995, 0.0536], ["Ga", 0.4996, 0.8338, 0.0543], ["Ga", 0.4985, 0.3338, 0.0548], ["Ga", 0.666, 0.6668, 0.0545], ["Ga", 0.8337, 0.9997, 0.0542], ["Ga", 0.6676, 0.1652, 0.055], ["Ga", 0.8352, 0.5022, 0.0548], ["Ga", 0.0014, 0.8339, 0.0547], ["Ga", 1.0, 0.3336, 0.0541], ["N", 0.0, 0.5, 0.0679], ["N", 0.1667, 0.8333, 0.0679], ["N", 0.0, 0.0, 0.0679], ["N", 0.1667, 0.3333, 0.0679], ["N", 0.3333, 0.6667, 0.0679], ["N", 0.3333, 0.1667, 0.0679], ["N", 0.5, 0.5, 0.0679], ["N", 0.6667, 0.8333, 0.0679], ["N", 0.5, 0.0, 0.0679], ["N", 0.6667, 0.3333, 0.0679], ["N", 0.8333, 0.6667, 0.0679], ["N", 0.8333, 0.1667, 0.0679], ["Ga", 0.0, 0.5, 0.1089], ["Ga", 0.1667, 0.8333, 0.1089], ["Ga", 0.0, 0.0, 0.1089], ["Ga", 0.1667, 0.3333, 0.1089], ["Ga", 0.3333, 0.6667, 0.1089], ["Ga", 0.3333, 0.1667, 0.1089], ["Ga", 0.5, 0.5, 0.1089], ["Ga", 0.6667, 0.8333, 0.1089], ["Ga", 0.5, 0.0, 0.1089], ["Ga", 0.6667, 0.3333, 0.1089], ["Ga", 0.8333, 0.6667, 0.1089], ["Ga", 0.8333, 0.1667, 0.1089], ["N", 0.1667, 0.6667, 0.1224], ["N", 0.3333, 1.0, 0.1224], ["N", 0.1667, 0.1667, 0.1224], ["N", 0.3333, 0.5, 0.1224], ["N", 0.5, 0.8333, 0.1224], ["N", 0.5, 0.3333, 0.1224], ["N", 0.6667, 0.6667, 0.1224], ["N", 0.8333, 1.0, 0.1224], ["N", 0.6667, 0.1667, 0.1224], ["N", 0.8333, 0.5, 0.1224], ["N", 0.0, 0.8333, 0.1224], ["N", 1.0, 0.3333, 0.1224], ["Ga", 0.1667, 0.6667, 0.1634], ["Ga", 0.3333, 1.0, 0.1634], ["Ga", 0.1667, 0.1667, 0.1634], ["Ga", 0.3333, 0.5, 0.1634], ["Ga", 0.5, 0.8333, 0.1634], ["Ga", 0.5, 0.3333, 0.1634], ["Ga", 0.6667, 0.6667, 0.1634], ["Ga", 0.8333, 1.0, 0.1634], ["Ga", 0.6667, 0.1667, 0.1634], ["Ga", 0.8333, 0.5, 0.1634], ["Ga", 0.0, 0.8333, 0.1634], ["Ga", 1.0, 0.3333, 0.1634], ["N", 0.0, 0.5, 0.1768], ["N", 0.1667, 0.8333, 0.1768], ["N", 0.0, 0.0, 0.1768], ["N", 0.1667, 0.3333, 0.1768], ["N", 0.3333, 0.6667, 0.1768], ["N", 0.3333, 0.1667, 0.1768], ["N", 0.5, 0.5, 0.1768], ["N", 0.6667, 0.8333, 0.1768], ["N", 0.5, 0.0, 0.1768], ["N", 0.6667, 0.3333, 0.1768], ["N", 0.8333, 0.6667, 0.1768], ["N", 0.8333, 0.1667, 0.1768], ["Ga", 0.0, 0.5, 0.2179], ["Ga", 0.1667, 0.8333, 0.2179], ["Ga", 0.0, 0.0, 0.2179], ["Ga", 0.1667, 0.3333, 0.2179], ["Ga", 0.3333, 0.6667, 0.2179], ["Ga", 0.3333, 0.1667, 0.2179], ["Ga", 0.5, 0.5, 0.2179], ["Ga", 0.6667, 0.8333, 0.2179], ["Ga", 0.5, 0.0, 0.2179], ["Ga", 0.6667, 0.3333, 0.2179], ["Ga", 0.8333, 0.6667, 0.2179], ["Ga", 0.8333, 0.1667, 0.2179], ["N", 0.1667, 0.6667, 0.2313], ["N", 0.3333, 1.0, 0.2313], ["N", 0.1667, 0.1667, 0.2313], ["N", 0.3333, 0.5, 0.2313], ["N", 0.5, 0.8333, 0.2313], ["N", 0.5, 0.3333, 0.2313], ["N", 0.6667, 0.6667, 0.2313], ["N", 0.8333, 1.0, 0.2313], ["N", 0.6667, 0.1667, 0.2313], ["N", 0.8333, 0.5, 0.2313], ["N", 0.0, 0.8333, 0.2313], ["N", 1.0, 0.3333, 0.2313], ["H", 0.3333, 1.0, 0.2527], ["H", 0.1667, 0.1667, 0.2527], ["H", 0.3333, 0.5, 0.2527], ["H", 0.5, 0.8333, 0.2527], ["H", 0.6667, 0.6667, 0.2527], ["H", 0.6667, 0.1667, 0.2527], ["H", 0.8333, 0.5, 0.2527], ["H", 0.0, 0.8333, 0.2527], ["H", 1.0, 0.3333, 0.2527], ["O", 0.944, 0.2699, 0.8131], ["Si", 0.6411, 0.8692, 0.6597], ["Si", 0.7402, 0.2824, 0.6454], ["O", 0.4823, 0.0257, 0.6227], ["Si", 0.1323, 0.6492, 0.6383], ["Si", 0.9231, 0.5797, 0.8704], ["O", 0.3533, 0.25, 0.6584], ["O", 0.7238, 0.1941, 0.7816], ["O", 0.4449, 0.6553, 0.8234], ["P", 0.9448, 0.8476, 0.9466], ["Si", 0.0533, 0.464, 0.7395], ["O", 0.2596, 0.8177, 0.7376], ["O", 0.0282, 0.7763, 0.9388], ["O", 0.8954, 0.7992, 0.6812], ["O", 0.6479, 0.2763, 0.9304], ["O", 0.9589, 0.5397, 0.744], ["O", 0.0785, 0.7346, 0.7786], ["O", 0.5457, 0.4409, 0.6877], ["O", 0.0135, 0.5636, 0.9645], ["Si", 0.3302, 0.0449, 0.8904], ["Si", 0.5056, 0.1408, 0.9434], ["O", 0.7169, 0.1756, 0.8868], ["Si", 0.38, 0.8403, 0.858], ["Si", 0.4847, 0.0323, 0.656], ["O", 0.1213, 0.3562, 0.961], ["O", 0.6122, 0.8104, 0.6282], ["O", 0.3387, 0.475, 0.6661], ["O", 0.4432, 0.0664, 0.7948], ["O", 0.4587, 0.4412, 0.8494], ["O", 0.4942, 0.4951, 0.7924], ["Si", 0.8245, 0.6764, 0.8175], ["O", 0.5447, 0.9361, 0.8612], ["O", 0.0142, 0.2761, 0.8642], ["O", 0.0319, 0.9856, 0.9623], ["Si", 0.6759, 0.0906, 0.8576], ["O", 0.8079, 0.2028, 0.6281], ["Si", 0.8602, 0.7635, 0.7143], ["O", 0.033, 0.1996, 0.9165], ["O", 0.9105, 0.8834, 0.9171], ["O", 0.3514, 0.6563, 0.9619], ["Si", 0.9331, 0.9276, 0.6592], ["O", 0.215, 0.346, 0.6226], ["O", 0.2104, 0.9935, 0.7639], ["O", 0.8067, 0.4435, 0.8873], ["P", 0.2245, 0.4473, 0.6448], ["O", 0.9698, 0.7268, 0.8857], ["O", 0.2061, 0.0172, 0.8196], ["Si", 0.8897, 0.3088, 0.7863], ["O", 0.4222, 0.0466, 0.9163], ["O", 0.4848, 0.7955, 0.7292], ["O", 0.8484, 0.3869, 0.6691], ["O", 0.5455, 0.3829, 0.7452], ["O", 0.8597, 0.1493, 0.9621], ["O", 0.3449, 0.2344, 0.7837], ["O", 0.9126, 0.3425, 0.9243], ["Si", 0.9344, 0.5863, 0.7752], ["Si", 0.0511, 0.9793, 0.8301], ["O", 0.2376, 0.8252, 0.9675], ["Si", 0.5152, 0.556, 0.8239], ["O", 0.0091, 0.9556, 0.863], ["O", 0.0813, 0.3809, 0.6587], ["O", 0.4548, 0.4118, 0.9066], ["O", 0.6916, 0.3646, 0.6246], ["P", 0.3268, 0.6712, 0.8078], ["Si", 0.4997, 0.3652, 0.7783], ["O", 0.1029, 0.6186, 0.6717], ["O", 0.5226, 0.5873, 0.7279], ["O", 0.307, 0.9283, 0.8674], ["Si", 0.0178, 0.8865, 0.8918], ["O", 0.1752, 0.6769, 0.919], ["O", 0.0635, 0.568, 0.8693], ["O", 0.3332, 0.0098, 0.6669], ["O", 0.6794, 0.6592, 0.8286], ["Si", 0.1866, 0.5996, 0.8915], ["O", 0.9869, 0.3275, 0.7594], ["Si", 0.4529, 0.4151, 0.6598], ["O", 0.2267, 0.0639, 0.6196], ["Si", 0.5908, 0.7464, 0.7167], ["Si", 0.395, 0.3344, 0.8758], ["O", 0.8242, 0.7458, 0.9652], ["Si", 0.0057, 0.4504, 0.6779], ["Si", 0.2508, 0.0853, 0.6533], ["O", 0.4167, 0.1973, 0.9611], ["O", 0.5458, 0.0483, 0.9629], ["Si", 0.498, 0.6888, 0.9502], ["O", 0.6074, 0.1853, 0.6655], ["O", 0.9258, 0.8911, 0.6259], ["O", 0.6044, 0.3354, 0.7972], ["O", 0.175, 0.9938, 0.9025], ["O", 0.5213, 0.49, 0.6306], ["O", 0.7588, 0.8257, 0.7254], ["O", 0.0247, 0.4058, 0.7082], ["Si", 0.1144, 0.2995, 0.8903], ["O", 0.537, 0.9284, 0.6681], ["O", 0.1947, 0.5405, 0.8052], ["Si", 0.2998, 0.0747, 0.7912], ["O", 0.5209, 0.6584, 0.9171], ["O", 0.9947, 0.5348, 0.6227], ["O", 0.9367, 0.8401, 0.8146], ["O", 0.8115, 0.6176, 0.7853], ["O", 0.23, 0.2674, 0.8777], ["O", 0.2208, 0.5682, 0.7421], ["Si", 0.9816, 0.2629, 0.9422], ["Si", 0.6027, 0.189, 0.802], ["O", 0.5904, 0.7437, 0.6828], ["O", 0.7957, 0.0594, 0.8464], ["O", 0.9068, 0.4578, 0.7946], ["O", 0.4138, 0.1987, 0.8751], ["O", 0.6301, 0.8209, 0.9626], ["O", 0.8711, 0.595, 0.8395], ["O", 0.8118, 0.9706, 0.6646], ["O", 0.1956, 0.8013, 0.6262], ["O", 0.7632, 0.5945, 0.7187], ["O", 0.0398, 0.1146, 0.823], ["O", 0.39, 0.7493, 0.7793], ["O", 0.0973, 0.0402, 0.6667], ["P", 0.5614, 0.5413, 0.9234], ["O", 0.2542, 0.5925, 0.6313], ["Si", 0.3381, 0.7317, 0.7463], ["Si", 0.121, 0.7032, 0.9482], ["Si", 0.9513, 0.1776, 0.8372], ["O", 0.3341, 0.7042, 0.8769], ["O", 0.6406, 0.1755, 0.8341], ["O", 0.3273, 0.7904, 0.8258], ["Si", 0.7716, 0.3107, 0.9075], ["Si", 0.1359, 0.8386, 0.7514], ["O", 0.0066, 0.8178, 0.7315], ["Si", 0.5941, 0.4952, 0.7196], ["O", 0.706, 0.5765, 0.9206], ["O", 0.1919, 0.4615, 0.8997], ["O", 0.5084, 0.5333, 0.9569]]}, "structure_after_r2scan": {"lattice_angstrom": [[9.567, 5.524, 0.0], [-9.567, 5.524, 0.0], [0.0, 0.0, 47.681]], "sites_fractional": [["Ga", 0.9954, 0.501, 0.5858], ["Ga", 0.1743, 0.836, 0.5892], ["Ga", 0.0005, 0.9914, 0.5928], ["Ga", 0.1654, 0.3308, 0.5848], ["Ga", 0.3325, 0.6646, 0.5849], ["Ga", 0.3218, 0.1539, 0.5879], ["Ga", 0.5012, 0.4953, 0.5921], ["Ga", 0.6663, 0.8348, 0.5915], ["Ga", 0.4979, 0.0028, 0.5867], ["Ga", 0.6618, 0.3299, 0.5882], ["Ga", 0.8349, 0.6674, 0.5844], ["Ga", 0.8272, 0.1707, 0.5913], ["N", 0.1678, 0.6653, 0.5735], ["N", 0.3307, 0.9963, 0.5727], ["N", 0.1576, 0.161, 0.5743], ["N", 0.3387, 0.5007, 0.5752], ["N", 0.4993, 0.8334, 0.5755], ["N", 0.4912, 0.3269, 0.5764], ["N", 0.6652, 0.6659, 0.5769], ["N", 0.8337, 0.0027, 0.5782], ["N", 0.6662, 0.1676, 0.5738], ["N", 0.828, 0.4991, 0.5734], ["N", 0.0045, 0.8314, 0.5755], ["N", 0.9975, 0.3332, 0.5755], ["Ga", 0.1669, 0.6675, 0.5333], ["Ga", 0.333, 0.9994, 0.5332], ["Ga", 0.1648, 0.1643, 0.5339], ["Ga", 0.3352, 0.5003, 0.5338], ["Ga", 0.5008, 0.8344, 0.5341], ["Ga", 0.4983, 0.3321, 0.535], ["Ga", 0.6652, 0.6666, 0.5347], ["Ga", 0.8341, 0.0013, 0.5361], ["Ga", 0.6673, 0.1671, 0.5338], ["Ga", 0.8321, 0.4993, 0.533], ["Ga", 0.0022, 0.8347, 0.5342], ["Ga", 0.9983, 0.3322, 0.5342], ["N", 0.0, 0.5, 0.5205], ["N", 0.1667, 0.8333, 0.5205], ["N", 0.0, 0.0, 0.5205], ["N", 0.1667, 0.3333, 0.5205], ["N", 0.3333, 0.6667, 0.5205], ["N", 0.3333, 0.1667, 0.5205], ["N", 0.5, 0.5, 0.5205], ["N", 0.6667, 0.8333, 0.5205], ["N", 0.5, 0.0, 0.5205], ["N", 0.6667, 0.3333, 0.5205], ["N", 0.8333, 0.6667, 0.5205], ["N", 0.8333, 0.1667, 0.5205], ["Ga", 0.0, 0.5, 0.4795], ["Ga", 0.1667, 0.8333, 0.4795], ["Ga", 0.0, 0.0, 0.4795], ["Ga", 0.1667, 0.3333, 0.4795], ["Ga", 0.3333, 0.6667, 0.4795], ["Ga", 0.3333, 0.1667, 0.4795], ["Ga", 0.5, 0.5, 0.4795], ["Ga", 0.6667, 0.8333, 0.4795], ["Ga", 0.5, 0.0, 0.4795], ["Ga", 0.6667, 0.3333, 0.4795], ["Ga", 0.8333, 0.6667, 0.4795], ["Ga", 0.8333, 0.1667, 0.4795], ["N", 0.1667, 0.6667, 0.4661], ["N", 0.3333, 1.0, 0.4661], ["N", 0.1667, 0.1667, 0.4661], ["N", 0.3333, 0.5, 0.4661], ["N", 0.5, 0.8333, 0.4661], ["N", 0.5, 0.3333, 0.4661], ["N", 0.6667, 0.6667, 0.4661], ["N", 0.8333, 1.0, 0.4661], ["N", 0.6667, 0.1667, 0.4661], ["N", 0.8333, 0.5, 0.4661], ["N", 0.0, 0.8333, 0.4661], ["N", 1.0, 0.3333, 0.4661], ["Ga", 0.1667, 0.6667, 0.425], ["Ga", 0.3333, 1.0, 0.425], ["Ga", 0.1667, 0.1667, 0.425], ["Ga", 0.3333, 0.5, 0.425], ["Ga", 0.5, 0.8333, 0.425], ["Ga", 0.5, 0.3333, 0.425], ["Ga", 0.6667, 0.6667, 0.425], ["Ga", 0.8333, 1.0, 0.425], ["Ga", 0.6667, 0.1667, 0.425], ["Ga", 0.8333, 0.5, 0.425], ["Ga", 0.0, 0.8333, 0.425], ["Ga", 1.0, 0.3333, 0.425], ["N", 0.0, 0.5, 0.4116], ["N", 0.1667, 0.8333, 0.4116], ["N", 0.0, 0.0, 0.4116], ["N", 0.1667, 0.3333, 0.4116], ["N", 0.3333, 0.6667, 0.4116], ["N", 0.3333, 0.1667, 0.4116], ["N", 0.5, 0.5, 0.4116], ["N", 0.6667, 0.8333, 0.4116], ["N", 0.5, 0.0, 0.4116], ["N", 0.6667, 0.3333, 0.4116], ["N", 0.8333, 0.6667, 0.4116], ["N", 0.8333, 0.1667, 0.4116], ["Ga", 0.0, 0.5, 0.3706], ["Ga", 0.1667, 0.8333, 0.3706], ["Ga", 0.0, 0.0, 0.3706], ["Ga", 0.1667, 0.3333, 0.3706], ["Ga", 0.3333, 0.6667, 0.3706], ["Ga", 0.3333, 0.1667, 0.3706], ["Ga", 0.5, 0.5, 0.3706], ["Ga", 0.6667, 0.8333, 0.3706], ["Ga", 0.5, 0.0, 0.3706], ["Ga", 0.6667, 0.3333, 0.3706], ["Ga", 0.8333, 0.6667, 0.3706], ["Ga", 0.8333, 0.1667, 0.3706], ["N", 0.1667, 0.6667, 0.3571], ["N", 0.3333, 1.0, 0.3571], ["N", 0.1667, 0.1667, 0.3571], ["N", 0.3333, 0.5, 0.3571], ["N", 0.5, 0.8333, 0.3571], ["N", 0.5, 0.3333, 0.3571], ["N", 0.6667, 0.6667, 0.3571], ["N", 0.8333, 1.0, 0.3571], ["N", 0.6667, 0.1667, 0.3571], ["N", 0.8333, 0.5, 0.3571], ["N", 0.0, 0.8333, 0.3571], ["N", 1.0, 0.3333, 0.3571], ["H", 0.3333, 1.0, 0.3357], ["H", 0.1667, 0.1667, 0.3357], ["H", 0.3333, 0.5, 0.3357], ["H", 0.5, 0.8333, 0.3357], ["H", 0.6667, 0.6667, 0.3357], ["H", 0.6667, 0.1667, 0.3357], ["H", 0.8333, 0.5, 0.3357], ["H", 0.0, 0.8333, 0.3357], ["H", 1.0, 0.3333, 0.3357], ["Ga", 0.0047, 0.5074, 0.0003], ["Ga", 0.1757, 0.8365, 0.002], ["Ga", 0.005, 0.0017, 0.0001], ["Ga", 0.1617, 0.3391, 0.9973], ["Ga", 0.3338, 0.6716, 0.0006], ["Ga", 0.3411, 0.1688, 0.9971], ["Ga", 0.501, 0.5036, 0.0], ["Ga", 0.6667, 0.8377, 1.0], ["Ga", 0.5012, 0.0021, 0.9992], ["Ga", 0.6684, 0.3347, 0.0055], ["Ga", 0.8346, 0.6762, 0.0008], ["Ga", 0.8379, 0.1669, 0.9991], ["N", 0.1702, 0.6672, 0.0155], ["N", 0.3388, 0.0073, 0.014], ["N", 0.1731, 0.1736, 0.0106], ["N", 0.3335, 0.4999, 0.0123], ["N", 0.5008, 0.8382, 0.0142], ["N", 0.5024, 0.3392, 0.013], ["N", 0.6642, 0.6679, 0.0137], ["N", 0.8366, 0.9991, 0.0133], ["N", 0.6723, 0.1699, 0.0135], ["N", 0.8329, 0.5061, 0.0128], ["N", 0.0057, 0.8351, 0.0142], ["N", 0.9979, 0.3377, 0.0138], ["Ga", 0.1675, 0.6666, 0.0552], ["Ga", 0.3345, 0.0013, 0.0543], ["Ga", 0.1681, 0.1683, 0.0529], ["Ga", 0.3324, 0.4995, 0.0537], ["Ga", 0.4997, 0.8339, 0.0544], ["Ga", 0.4985, 0.3339, 0.0547], ["Ga", 0.6658, 0.6669, 0.0545], ["Ga", 0.8336, 0.9994, 0.0542], ["Ga", 0.6676, 0.1653, 0.0547], ["Ga", 0.8348, 0.5021, 0.0547], ["Ga", 0.0013, 0.8339, 0.0547], ["Ga", 0.9998, 0.3338, 0.0541], ["N", 0.0, 0.5, 0.0679], ["N", 0.1667, 0.8333, 0.0679], ["N", 0.0, 0.0, 0.0679], ["N", 0.1667, 0.3333, 0.0679], ["N", 0.3333, 0.6667, 0.0679], ["N", 0.3333, 0.1667, 0.0679], ["N", 0.5, 0.5, 0.0679], ["N", 0.6667, 0.8333, 0.0679], ["N", 0.5, 0.0, 0.0679], ["N", 0.6667, 0.3333, 0.0679], ["N", 0.8333, 0.6667, 0.0679], ["N", 0.8333, 0.1667, 0.0679], ["Ga", 0.0, 0.5, 0.1089], ["Ga", 0.1667, 0.8333, 0.1089], ["Ga", 0.0, 0.0, 0.1089], ["Ga", 0.1667, 0.3333, 0.1089], ["Ga", 0.3333, 0.6667, 0.1089], ["Ga", 0.3333, 0.1667, 0.1089], ["Ga", 0.5, 0.5, 0.1089], ["Ga", 0.6667, 0.8333, 0.1089], ["Ga", 0.5, 0.0, 0.1089], ["Ga", 0.6667, 0.3333, 0.1089], ["Ga", 0.8333, 0.6667, 0.1089], ["Ga", 0.8333, 0.1667, 0.1089], ["N", 0.1667, 0.6667, 0.1224], ["N", 0.3333, 1.0, 0.1224], ["N", 0.1667, 0.1667, 0.1224], ["N", 0.3333, 0.5, 0.1224], ["N", 0.5, 0.8333, 0.1224], ["N", 0.5, 0.3333, 0.1224], ["N", 0.6667, 0.6667, 0.1224], ["N", 0.8333, 1.0, 0.1224], ["N", 0.6667, 0.1667, 0.1224], ["N", 0.8333, 0.5, 0.1224], ["N", 0.0, 0.8333, 0.1224], ["N", 1.0, 0.3333, 0.1224], ["Ga", 0.1667, 0.6667, 0.1634], ["Ga", 0.3333, 1.0, 0.1634], ["Ga", 0.1667, 0.1667, 0.1634], ["Ga", 0.3333, 0.5, 0.1634], ["Ga", 0.5, 0.8333, 0.1634], ["Ga", 0.5, 0.3333, 0.1634], ["Ga", 0.6667, 0.6667, 0.1634], ["Ga", 0.8333, 1.0, 0.1634], ["Ga", 0.6667, 0.1667, 0.1634], ["Ga", 0.8333, 0.5, 0.1634], ["Ga", 0.0, 0.8333, 0.1634], ["Ga", 1.0, 0.3333, 0.1634], ["N", 0.0, 0.5, 0.1768], ["N", 0.1667, 0.8333, 0.1768], ["N", 0.0, 0.0, 0.1768], ["N", 0.1667, 0.3333, 0.1768], ["N", 0.3333, 0.6667, 0.1768], ["N", 0.3333, 0.1667, 0.1768], ["N", 0.5, 0.5, 0.1768], ["N", 0.6667, 0.8333, 0.1768], ["N", 0.5, 0.0, 0.1768], ["N", 0.6667, 0.3333, 0.1768], ["N", 0.8333, 0.6667, 0.1768], ["N", 0.8333, 0.1667, 0.1768], ["Ga", 0.0, 0.5, 0.2179], ["Ga", 0.1667, 0.8333, 0.2179], ["Ga", 0.0, 0.0, 0.2179], ["Ga", 0.1667, 0.3333, 0.2179], ["Ga", 0.3333, 0.6667, 0.2179], ["Ga", 0.3333, 0.1667, 0.2179], ["Ga", 0.5, 0.5, 0.2179], ["Ga", 0.6667, 0.8333, 0.2179], ["Ga", 0.5, 0.0, 0.2179], ["Ga", 0.6667, 0.3333, 0.2179], ["Ga", 0.8333, 0.6667, 0.2179], ["Ga", 0.8333, 0.1667, 0.2179], ["N", 0.1667, 0.6667, 0.2313], ["N", 0.3333, 1.0, 0.2313], ["N", 0.1667, 0.1667, 0.2313], ["N", 0.3333, 0.5, 0.2313], ["N", 0.5, 0.8333, 0.2313], ["N", 0.5, 0.3333, 0.2313], ["N", 0.6667, 0.6667, 0.2313], ["N", 0.8333, 1.0, 0.2313], ["N", 0.6667, 0.1667, 0.2313], ["N", 0.8333, 0.5, 0.2313], ["N", 0.0, 0.8333, 0.2313], ["N", 1.0, 0.3333, 0.2313], ["H", 0.3333, 1.0, 0.2527], ["H", 0.1667, 0.1667, 0.2527], ["H", 0.3333, 0.5, 0.2527], ["H", 0.5, 0.8333, 0.2527], ["H", 0.6667, 0.6667, 0.2527], ["H", 0.6667, 0.1667, 0.2527], ["H", 0.8333, 0.5, 0.2527], ["H", 0.0, 0.8333, 0.2527], ["H", 1.0, 0.3333, 0.2527], ["O", 0.9478, 0.285, 0.815], ["Si", 0.6344, 0.8702, 0.6588], ["Si", 0.738, 0.2849, 0.6458], ["O", 0.4831, 0.0497, 0.6218], ["Si", 0.1338, 0.6503, 0.6386], ["Si", 0.9081, 0.5812, 0.8713], ["O", 0.3513, 0.2496, 0.656], ["O", 0.7173, 0.1976, 0.7851], ["O", 0.4334, 0.6571, 0.8236], ["P", 0.9379, 0.8431, 0.9461], ["Si", 0.0411, 0.4673, 0.7406], ["O", 0.2529, 0.8278, 0.7384], ["O", 0.0111, 0.7642, 0.9361], ["O", 0.8881, 0.8039, 0.6816], ["O", 0.6471, 0.2745, 0.9323], ["O", 0.9443, 0.5406, 0.7446], ["O", 0.0703, 0.7378, 0.7786], ["O", 0.5388, 0.4381, 0.6874], ["O", 0.0062, 0.5617, 0.9645], ["Si", 0.3217, 0.049, 0.891], ["Si", 0.5014, 0.1383, 0.9437], ["O", 0.716, 0.1872, 0.8863], ["Si", 0.3689, 0.8459, 0.859], ["Si", 0.4809, 0.0391, 0.6553], ["O", 0.1229, 0.3608, 0.9611], ["O", 0.6082, 0.8077, 0.6276], ["O", 0.332, 0.4688, 0.6664], ["O", 0.4314, 0.074, 0.7937], ["O", 0.4602, 0.4478, 0.8488], ["O", 0.4908, 0.5045, 0.792], ["Si", 0.8132, 0.6708, 0.8194], ["O", 0.5304, 0.9442, 0.8657], ["O", 0.9876, 0.2418, 0.8653], ["O", 0.0311, 0.9781, 0.9623], ["Si", 0.658, 0.0963, 0.8581], ["O", 0.8052, 0.2053, 0.6282], ["Si", 0.8505, 0.7681, 0.7147], ["O", 0.0405, 0.2014, 0.9171], ["O", 0.9025, 0.8855, 0.9174], ["O", 0.3468, 0.6635, 0.9622], ["Si", 0.9263, 0.9296, 0.6591], ["O", 0.2028, 0.3393, 0.6231], ["O", 0.1934, 0.998, 0.7651], ["O", 0.8064, 0.4546, 0.8919], ["P", 0.2171, 0.4421, 0.6454], ["O", 0.9605, 0.7386, 0.8823], ["O", 0.2013, 0.0389, 0.8204], ["Si", 0.8833, 0.3154, 0.7884], ["O", 0.4181, 0.0505, 0.9161], ["O", 0.472, 0.7958, 0.7287], ["O", 0.8469, 0.3922, 0.669], ["O", 0.5392, 0.3882, 0.7451], ["O", 0.8661, 0.1472, 0.9625], ["O", 0.336, 0.2442, 0.7827], ["O", 0.9102, 0.3372, 0.9249], ["Si", 0.9253, 0.5906, 0.7759], ["Si", 0.0418, 0.9811, 0.831], ["O", 0.2224, 0.827, 0.9659], ["Si", 0.5107, 0.5648, 0.8236], ["O", 0.0111, 0.9805, 0.8643], ["O", 0.0764, 0.3803, 0.6601], ["O", 0.4421, 0.4164, 0.906], ["O", 0.6891, 0.3669, 0.625], ["P", 0.3213, 0.6826, 0.8082], ["Si", 0.4926, 0.3725, 0.778], ["O", 0.1031, 0.6206, 0.6719], ["O", 0.5114, 0.5882, 0.7265], ["O", 0.2902, 0.9293, 0.868], ["Si", 0.0117, 0.8958, 0.8917], ["O", 0.1636, 0.6697, 0.9185], ["O", 0.0485, 0.5704, 0.8683], ["O", 0.3282, 0.0122, 0.6664], ["O", 0.6741, 0.6745, 0.8282], ["Si", 0.1716, 0.5964, 0.89], ["O", 0.976, 0.3319, 0.7608], ["Si", 0.4493, 0.4144, 0.6593], ["O", 0.2155, 0.0574, 0.619], ["Si", 0.5796, 0.7486, 0.7164], ["Si", 0.3897, 0.3395, 0.8748], ["O", 0.8187, 0.7427, 0.9651], ["Si", 0.0025, 0.4534, 0.6787], ["Si", 0.2438, 0.0848, 0.6526], ["O", 0.4152, 0.1964, 0.9617], ["O", 0.5366, 0.0399, 0.9626], ["Si", 0.4919, 0.6932, 0.9501], ["O", 0.6071, 0.187, 0.6663], ["O", 0.9197, 0.8892, 0.626], ["O", 0.5953, 0.3411, 0.7971], ["O", 0.1678, 0.9979, 0.9039], ["O", 0.5172, 0.4928, 0.6304], ["O", 0.7472, 0.8283, 0.7254], ["O", 0.0161, 0.4086, 0.7093], ["Si", 0.104, 0.292, 0.8889], ["O", 0.5273, 0.9278, 0.6651], ["O", 0.1841, 0.5579, 0.8062], ["Si", 0.2893, 0.0852, 0.7911], ["O", 0.5091, 0.664, 0.9167], ["O", 0.9945, 0.5413, 0.6227], ["O", 0.9478, 0.8241, 0.8204], ["O", 0.8037, 0.6232, 0.7864], ["O", 0.2252, 0.2744, 0.8744], ["O", 0.2082, 0.5751, 0.7432], ["Si", 0.9849, 0.2628, 0.9423], ["Si", 0.5894, 0.1935, 0.8029], ["O", 0.5813, 0.7476, 0.6824], ["O", 0.7646, 0.0588, 0.8425], ["O", 0.8989, 0.4643, 0.7958], ["O", 0.4068, 0.2028, 0.8758], ["O", 0.6268, 0.8223, 0.9627], ["O", 0.8317, 0.5693, 0.8416], ["O", 0.8049, 0.9732, 0.6638], ["O", 0.2061, 0.8022, 0.6259], ["O", 0.7543, 0.5992, 0.7184], ["O", 0.9934, 0.086, 0.8193], ["O", 0.3856, 0.7566, 0.7794], ["O", 0.0916, 0.0431, 0.6661], ["P", 0.5502, 0.5468, 0.9223], ["O", 0.2495, 0.587, 0.6316], ["Si", 0.3282, 0.7379, 0.7468], ["Si", 0.1096, 0.6997, 0.9472], ["Si", 0.9268, 0.1654, 0.8359], ["O", 0.319, 0.703, 0.8756], ["O", 0.6107, 0.1764, 0.8359], ["O", 0.3331, 0.8084, 0.8257], ["Si", 0.77, 0.3134, 0.9091], ["Si", 0.126, 0.8445, 0.752], ["O", 0.9964, 0.8218, 0.7319], ["Si", 0.5857, 0.4978, 0.7191], ["O", 0.6947, 0.5842, 0.9185], ["O", 0.173, 0.4554, 0.8966], ["O", 0.5017, 0.5375, 0.956]]}, "definitions": "The barrier for holes is the channel's valence edge less the insulator's, and that for electrons is the insulator's conduction edge less the channel's. By our own rule, the glass's valence edge passes over one filled level for every 20 anions, which in oxides usually puts it 0.2 to 0.7 eV under the highest, and with nitrogen can put it further. Its conduction edge passes over up to as many empty levels that are spread over fewer than ten atoms.", "run_times": ["r²SCAN and HSE06 on the channel's crystal (4 atoms): 11 s on 16 vCPUs (Intel Xeon).", "melt, quench and vibrations of the glass with PET-MAD, 6 runs (116 atoms): 1,612 to 3,331 s each on 4 vCPUs (AMD EPYC, Intel Xeon).", "r²SCAN relaxation of the glass in the DFT code, 6 runs (116 atoms): 200 to 483 s each on 16 vCPUs (AMD EPYC).", "levels of the glass in the DFT code, once with HSE06 and twice with dielectric-dependent PBE0, 6 runs (116 atoms): 255 to 432 s each on 16 vCPUs (AMD EPYC, Intel Xeon).", "melt and quench of the insulator on the channel with PET-MAD, 10 runs (299 atoms): 1,452 to 3,161 s each on 16 vCPUs (AMD EPYC).", "r²SCAN relaxation of the stack in the DFT code, 10 runs (389 atoms): 347 to 1,696 s each on 16 vCPUs (AMD EPYC, Intel Xeon)."]}